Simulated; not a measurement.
{"formula": "LaIrIn2", "space_group": "Cmcm", "property": "electron–phonon coupling and superconductivity", "method": {"name": "An attempt at harmonic phonons and their coupling to the electrons by linear response in r²SCAN, without spin–orbit coupling", "program": "dft", "known_error": "In our tests, several metals that have been made had an imaginary phonon in PBEsol, and of the 48 that didn't, three had one in r²SCAN."}, "structure": {"cell": {"a": 4.465, "b": 10.285, "c": 8.14}, "sites": [["La", "4c", 0, 0.0648, 0.25], ["Ir", "4c", 0, 0.7865, 0.25], ["In", "8f", 0, 0.3504, 0.051]], "relaxed_in": "r²SCAN", "starting_structure": "a calculated one from the Materials Project"}, "values": {"electron_phonon_coupling_lambda": null, "superconducting_temperature_K": null}, "ground_state": {"method": "r²SCAN", "program": "dft", "energy_above_hull_meV_per_atom": 0, "magnetic_order": "none"}, "notes_on_the_results": {"notes": ["No value is given. In r²SCAN it has an imaginary harmonic phonon, of 2.2i meV at q = (0, 1, 0) in the reciprocal axes of the cell that is given. The crystal may distort, or be held by its atoms' own motion, or the functional may be wrong. A mode this small can also come from too few k-points. In that phonon, La has 38% of the atoms' mean square displacement, Ir 33% and In 29%. That displacement is 100% along a. La moves almost rigidly with its nearest neighbours (Ir). Spin–orbit coupling is left out, which may matter with Ir."]}, "run_times": {"this_property": ["r²SCAN single point, 2 runs (8 atoms): 5 s (75 k-points) and 23 s (480 k-points) on 4 vCPUs.", "r²SCAN relaxation (8 atoms, 240 k-points, 2 steps): 18 s on 4 vCPUs (Intel Xeon 6975P-C).", "r²SCAN DFPT electron–phonon coupling with its ground state, Boltzmann resistivity and Eliashberg equations, completed despite an imaginary phonon (8 atoms, 324 k-points, 12-point q-mesh, 6,144-point fine k- and q-mesh): 59 min on 60 vCPUs (Intel Xeon).", "Together these used 59 vCPU-hours."]}}